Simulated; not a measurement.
{"step": "Ta(N(CH3)2)2* → Ta(CH3NCH2)(N(CH3)2)* + H*", "face": "TaSi₂(10-12)", "about": "Part of a network of reactions for the thermal atomic layer deposition of TaSi2 on itself. The slab was cut from the crystal at rev-vdW-DF2's lattice (a = 4.800, c = 6.586 Å), and is 7.6 Å thick, with its lowest 52% of atoms held and Si outermost. In rev-vdW-DF2 it had the lowest surface energy of 24 endings of 6 low-index faces that aren't polar, each in its smallest cell, at chemical potentials midway between those of the film's equilibria with its two neighbouring solids. In rev-vdW-DF2's tests of this slab with Cl, CO and an adatom, a finer k-mesh than the energies' moved an energy of adsorption by up to 0.009 eV (0.6%), a wider cell (where the site was the same) by 0.01 eV (0.7%), and more held layers by 0.06 eV (3.8%), where the percentages are of those energies' mean size.", "method": "Plane-wave PAW DFT in our DFT code. rev-vdW-DF2 made the structures and vibrations, from starts that learned potentials proposed, and r²SCAN+rVV10, optB88-vdW and RPBE are single points on those structures. optB88-vdW is close kin to rev-vdW-DF2, so their agreement shows little, and RPBE has no dispersion, so it binds large fragments too weakly. A star marks what is adsorbed. Each fragment is alone in its cell on a clean face, where a film that grows is crowded and rough. Energies are electronic, with no zero-point energy unless they say so. The slab is Ta27Si60, with its lowest 45 atoms held, in a cell of 1.53 nm² by 25 Å, with a dipole correction. Its k-mesh is 2×2 shifted for structures and 3×3 shifted for energies, which are extrapolated from a Gaussian smearing of 0.2 eV. Each energy had a search for lower electronic states. rev-vdW-DF2's also tested for a magnet, and the other methods have spin only where it found one. Wavenumbers are with the slab held still, so by the reduced mass the stretch of a bond to one of its atoms is too low, by up to about half where that atom is much the lighter. Reactants and products are each at their lowest found, and apart, from runs that aren't among those timed here. Atoms count as bonded within 1.22 times the sum of their covalent radii plus 0.1 Å, and hollows of different stacking aren't told apart.", "search": "The learned potential PET-MAD began 18 scans and 40 guesses with the bonds half made, and refined the lowest, which it also tried at 24 other places. Another learned potential climbed from 32 copies of the lowest tops. DFT tried 4 of the lowest paths, and a lower one may exist. Moves between sites and conformers are taken to be faster than the step. One calculator jumped between all these structures, which is the likely cause of any warning on its trajectory's energy.", "known_errors": ["Against 15 barriers of small molecules on Ru, Rh, Ir and NiAl, derived from measurements (three are those of functionals that match molecular beams, one of them RPBE), the mean absolute error was 0.41 eV (46% of the mean size) in rev-vdW-DF2, 0.50 (55%) in r²SCAN+rVV10, 0.35 (39%) in optB88-vdW and 0.16 (18%) in RPBE. On average rev-vdW-DF2 put the 7 from the gas 0.56 eV (77%) too low, the 5 splittings on the surface 0.29 eV (31%) too low and the 3 recombinations 0.28 eV (22%) too high. In rev-vdW-DF2, 29 differences between them of over 0.2 eV (0.87 on average) were 58% off, and 86% had the right sign. So rev-vdW-DF2 missed our pass mark (0.2 eV and 25%, with differences under 50% off and 85% right in sign). RPBE met it. Trends between faces are barely tested. No measured case had a halogen, a precursor or a large ligand, or was on Mo or a silicide.", "In all 26 whole reactions that were checked against tabulated enthalpies (of metal halides, carbonyls and RuO₄), all four methods put the way from the gaseous precursor to the film too far uphill, by a mean 1.6 to 1.9 eV a molecule (47% to 57% of the mean size). Their spread doesn't show this error, and how it's shared among the steps is unknown.", "A random 162 steps were searched again on PET-MAD alone, about three times as hard and from another seed. In rev-vdW-DF2 its top was over 0.1 eV lower (about 14% of a typical barrier) in 24, and that much higher in 11. Only 10 of the lower ones were converged saddles that lead to the products, and those were at most 0.5 eV lower.", "As a test of the program alone, VASP made r²SCAN+rVV10 single points on the same structures for 1099 steps of smaller fragments without spin. Its barriers differed from our DFT code's by a mean 0.004 eV (0.6% of their mean size), and by at most 0.03."], "outcome": "The top is a saddle that was converged on DFT's forces, with a negative curvature along its mode. DFT relaxations from its two sides gave the structures before and after it. Those could stop at 0.05 eV/Å, so either may be a shelf and no true minimum.", "top_above_the_reactants_eV": {"rev-vdW-DF2": 1.19, "r²SCAN+rVV10": 1.26, "optB88-vdW": 1.28, "RPBE": 1.36, "range": "0.17 eV, 13% of their mean size (0.09 eV without RPBE)"}, "reaction_energy_eV": {"rev-vdW-DF2": 0.04, "r²SCAN+rVV10": 0.02, "optB88-vdW": 0.1, "RPBE": 0.4, "range": "0.38 eV, 271% of their mean size (0.08 eV without RPBE)", "signs": "too near zero to tell"}, "rates": {"about": "By transition-state theory, at kT/h over the highest in free energy of the top and the two sides, with no tunnelling, diffusion or count of equivalent paths. Where two fragments meet, a constant is per site, and is to be multiplied by both coverages. The adsorbate's atoms vibrate harmonically on a rigid slab, with imaginary modes and those under 50 cm⁻¹ raised to that, which understates the entropy of what is loosely bound.", "°C": [200, 300, 400], "forward": {"rev-vdW-DF2_zero_point_change_to_the_top_eV": -0.15, "rev-vdW-DF2_prefactor_over_the_top_at_300_°C_per_s": "2.1e+12", "log10_rate_constant_per_s": {"rev-vdW-DF2": [1.2, 3.1, 4.5], "r²SCAN+rVV10": [0.4, 2.5, 4.0], "optB88-vdW": [0.2, 2.4, 3.9], "RPBE": [-0.6, 1.7, 3.3], "range": [1.8, 1.4, 1.2], "range_without_RPBE": [1.0, 0.7, 0.6]}}, "backward": {"rev-vdW-DF2_zero_point_change_to_the_top_eV": 0.0, "rev-vdW-DF2_prefactor_over_the_top_at_300_°C_per_s": "1.3e+13", "log10_rate_constant_per_s": {"rev-vdW-DF2": [0.8, 3.0, 4.5], "r²SCAN+rVV10": [-0.2, 2.2, 3.8], "optB88-vdW": [0.4, 2.7, 4.3], "RPBE": [2.8, 4.7, 6.0], "range": [3.0, 2.5, 2.2], "range_without_RPBE": [1.0, 0.8, 0.7]}}}, "in_rev-vdW-DF2": {"apart": {"Ta(N(CH3)2)2*": "Ta to 5 Si and 2 Ta; N to 1 Si", "Ta(CH3NCH2)(N(CH3)2)*": "Ta to 5 Si and 2 Ta; C to 1 Si; N to 1 Ta", "H*": "H to 1 Si and 1 Ta"}, "along_the_path": {"before": {"eV_against_the_top_on_the_structures_mesh": -1.2, "parting_C2–H5_Å": 1.1, "bonded": "Ta to 5 Si and 2 Ta; N to 1 Si"}, "top": {"eV_against_the_top_on_the_structures_mesh": 0.0, "parting_C2–H5_Å": 1.84, "bonded": "Ta to 5 Si and 2 Ta; N to 1 Si"}, "after": {"eV_against_the_top_on_the_structures_mesh": -0.19, "parting_C2–H5_Å": 2.57, "bonded": "Ta to 5 Si and 2 Ta; H to 1 Si; N to 1 Si"}}, "at_the_top": {"bonds_to_the_slab_Å": {"Ta1–Si(s)": [2.63, 2.66, 2.68, 2.76, 2.88], "Ta1–Ta(s)": [3.31, 3.39], "N15–Si(s)": [1.84]}, "own_bonds_Å": {"Ta1–C2": 2.32, "Ta1–H5": 1.82, "Ta1–N6": 2.01, "C2–N6": 1.39, "N6–C7": 1.45, "Ta1–N15": 2.41, "C11–N15": 1.48, "N15–C16": 1.48}, "bader_charge_e": 0.03, "bader_charges_e": {"Ta1": 1.43, "C2": 0.23, "N6": -1.14, "C7": 0.36, "C11": 0.28, "N15": -1.37, "C16": 0.3}, "work_function_eV": {"clean": 4.94, "with_it": 4.09}, "d_band_centre_of_the_bonded_atoms_when_clean_eV": 0.62, "largest_move_of_a_slab_atom_Å": 0.23, "wavenumbers_cm-1": "800i 56 67 87 91 116 121 131 155 184 195 237 243 261 267 301 312 408 412 499 531 665 839 882 930 989 1008 1054 1075 1088 1100 1132 1161 1200 1240 1381 1390 1405 1419 1424 1429 1435 1438 1441 1456 1666 2884 2904 2914 2924 2946 2975 2978 3007 3015 3019 3022", "structure_Å": "Ta1 0.00 0.00 0.99; C2 1.35 0.15 2.87; H3 1.42 -0.76 3.49; H4 2.27 0.75 2.87; H5 1.58 -0.85 1.34; N6 0.13 0.82 2.82; C7 -0.01 2.14 3.40; H8 -0.05 2.07 4.50; H9 -0.94 2.61 3.04; H10 0.84 2.79 3.12; C11 -1.68 -2.11 2.73; H12 -2.07 -3.12 2.96; H13 -2.49 -1.51 2.30; H14 -1.35 -1.63 3.67; N15 -0.54 -2.20 1.78; C16 0.49 -3.10 2.35; H17 1.35 -3.17 1.66; H18 0.07 -4.11 2.49; H19 0.83 -2.72 3.33; Si(s) -0.30 0.27 -1.61; Ta(s) 0.45 2.85 -0.79; Ta(s) -2.71 -0.69 -0.78; Si(s) 1.65 -1.36 -0.60; Si(s) 2.26 1.20 -0.07; Si(s) -1.04 -2.51 0.04; Si(s) -1.88 1.67 0.05"}}, "run_times": ["a search for a fragment's poses with the learned potential PET-MAD (106 atoms): 951 s on 16 vCPUs (Intel Xeon).", "a search for a step's saddles with the learned potential PET-MAD (106 atoms): 1,258 s on 16 vCPUs (AMD EPYC).", "rev-vdW-DF2 search for a saddle and its ends in our DFT code, with the learned potential PET-MAD choosing the steps, 2 runs (106 atoms): 1,050 to 1,456 s each on 16 vCPUs (AMD EPYC, Intel Xeon).", "rev-vdW-DF2 relaxation of a slab in our DFT code (87 atoms): 36 s on 16 vCPUs (AMD EPYC).", "rev-vdW-DF2 single point on a slab in our DFT code, with a search for lower electronic states, 3 runs (87 to 106 atoms): 24 to 445 s each on 16 vCPUs (AMD EPYC, Intel Xeon).", "r²SCAN+rVV10 single point on a slab in our DFT code, with a search for lower electronic states, 2 runs (87 to 106 atoms): 135 to 307 s each on 16 vCPUs (AMD EPYC, Intel Xeon).", "optB88-vdW single point on a slab in our DFT code, with a search for lower electronic states, 2 runs (87 to 106 atoms): 43 to 125 s each on 16 vCPUs (AMD EPYC).", "RPBE single point on a slab in our DFT code, with a search for lower electronic states, 2 runs (87 to 106 atoms): 48 to 69 s each on 16 vCPUs (AMD EPYC).", "searches for saddles and their ends with a learned potential, and not DFT (106 atoms): 39 s on one shared H100.", "rev-vdW-DF2 force constants of an adsorbate by finite differences in our DFT code, 4 runs (106 atoms): 644 to 1,350 s each on 16 vCPUs (AMD EPYC, Intel Xeon)."]}